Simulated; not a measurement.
{"formula": "Na2LiZnBr5", "space_group": "Cmc2_1", "property": "Bader charges", "method": {"name": "r²SCAN+rVV10, with Bader's analysis of the density", "program": "our DFT code", "known_error": "In our tests on over 100 crystals, our DFT code's and VASP's mean charges of an element differed by 0.01 e in the median, and by about 0.3 e at most, in perchlorates, where our DFT code's match a calculation with all the electrons."}, "notes": ["Sites are numbered by element in the order of the structure's list, and are given only where an element's atoms differ by 0.05 e or more.", "A Bader charge is not an oxidation state: in a salt it's usually smaller, and in an alloy it also counts how the atoms share the space.", "Our own script averages the atoms' charges, and gives any maximum of the density on a bond between two like atoms of a non-metal or metalloid to those atoms.", "The remaining notes are on the crystal's structure and ground state.", "The gap of a halide in r²SCAN+rVV10 is typically 25 to 35% too narrow, by our tests."], "caution": "The crystal's structure or ground state is in some doubt; see the notes after the results.", "values": {"mean_charges_e": {"Na": 0.89, "Li": 0.91, "Zn": 1.01, "Br": -0.74}, "charges_of_unlike_sites_e": {"Br1": -0.56, "Br2": -0.88, "Br3": -0.87, "Br4": -0.72, "Br5": -0.67}, "mean_basin_volumes_Å3": {"Na": 10.4, "Li": 4.0, "Zn": 13.0, "Br": 37.9}}, "structure": {"cell": {"a": 3.928, "b": 18.466, "c": 12.531}, "sites": [["Na", "4a", 0, 0.1326, 0], ["Na", "4a", 0, 0.1364, 0.3551], ["Li", "4a", 0, 0.2171, 0.7127], ["Zn", "4a", 0, 0.438, 0.1047], ["Br", "4a", 0, 0.0409, 0.7135], ["Br", "4a", 0, 0.2988, 0.3471], ["Br", "4a", 0, 0.3534, 0.6818], ["Br", "4a", 0, 0.3138, 0.0461], ["Br", "4a", 0, 0.4959, 0.4441]], "relaxed_in": "r²SCAN+rVV10", "starting_structure": "a calculated one from the Alexandria database"}, "ground_state": {"method": "r²SCAN+rVV10", "program": "our DFT code", "energy_above_hull_meV_per_atom": 37, "magnetic_order": "none"}, "notes_on_the_results": {"notes": ["The remaining notes are on the crystal's structure and ground state.", "The crystal's relaxation moved far from the starting structure."]}, "run_times": {"this_property": ["Our DFT code, r²SCAN+rVV10 single point with Bader charges (18 atoms, 80 k-points): 23 s on 16 vCPUs (Intel Xeon)."]}}